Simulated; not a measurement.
{"formula": "K2USnTe4", "space_group": "P2/m", "property": "band gap", "method": {"name": "HSE06, without phonons or spin–orbit coupling", "program": "dft", "known_error": "We have no test on such magnets, and in our tests on four magnetic dioxides of actinides HSE06 missed the measured gap by 0.3 eV on average."}, "notes": ["Whether the gap is direct is judged in the zone of the magnetic cell, which is twice as large as the crystal's primitive cell and folds its bands.", "Spin–orbit coupling, which is left out, splits a partly filled f shell, and may change this gap markedly.", "The remaining notes are on the crystal's structure and ground state.", "A partly filled 5f shell has several states in r²SCAN, and a calculation can end in one that is up to 0.1 eV per atom above the lowest, with another gap and another ranking of the magnetic orders.", "The ground state's moments on uranium are the spins alone, without the orbital moments that spin–orbit coupling brings. The real moments on uranium, and their order, may be quite different, or they may vanish.", "r²SCAN+rVV10 can choose the wrong magnetic order, or give one to a crystal that really has none."], "values": {"band_gap_eV": 1.18, "gap_type": "indirect", "least_direct_gap_eV": 1.23, "band_gap_with_spin_orbit_eV": null}, "structure": {"cell": {"a": 7.977, "b": 4.559, "c": 8.359, "beta": 107.72}, "sites": [["K", "1a", 0, 0, 0], ["K", "1e", 0.5, 0.5, 0], ["U", "1f", 0, 0.5, 0.5], ["Sn", "1g", 0.5, 0, 0.5], ["Te", "2m", 0.2304, 0, 0.7107], ["Te", "2n", 0.2497, 0.5, 0.2899]], "relaxed_in": "r²SCAN+rVV10", "starting_structure": "a calculated one from the Alexandria database"}, "ground_state": {"method": "r²SCAN+rVV10", "program": "dft", "energy_above_hull_meV_per_atom": 1, "band_gap_eV": 0.51, "band_gap_with_spin_orbit_eV": 0.34, "magnetic_order": "antiferromagnetic"}, "notes_on_the_results": {"notes": ["HSE06 with spin–orbit coupling isn't set up here for magnets. The change that the coupling makes in r²SCAN+rVV10 would leave a gap of 1.01 eV, but what it does to this partly filled shell there needn't hold in HSE06."]}, "run_times": {"this_property": ["HSE06 single point with band energies, 2 runs (16 atoms, 18 k-points, bands at 8 k-points, spin-polarised): 12 to 77 min each on 32 vCPUs.", "PBEsol+U single point, 2 runs (16 atoms, 6 k-points, spin-polarised): 31 to 51 s each on 4 vCPUs (Intel Xeon).", "PBEsol+U search for the lowest filling of the orbitals (16 atoms, 6 k-points, spin-polarised, light settings): 6.0 min on 4 vCPUs (Intel Xeon).", "Together these used 48 vCPU-hours."]}}